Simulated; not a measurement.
{"fragment": "AlH(CH3)2", "formula": "AlC2H7", "covered_by": "PF3*, 2 in the cell, or 1.9 a nm²", "face": "RuAl(100)", "about": "Part of a network of reactions for the thermal atomic layer deposition of RuAl on itself. The slab was cut from the crystal at rev-vdW-DF2's lattice (a = 2.993 Å), and is 8.8 Å thick, with its lowest 57% of atoms held and Al outermost. In rev-vdW-DF2 it had the lowest surface energy of 8 endings of 5 low-index faces that aren't polar, each in its smallest cell, at chemical potentials midway between those of the film's equilibria with its two neighbouring solids. In rev-vdW-DF2's tests of this slab with Cl, CO and an adatom, a finer k-mesh than the energies' moved an energy of adsorption by up to 0.02 eV (0.9%), a wider cell (where the site was the same) by 0.02 eV (0.9%), and more held layers by 0.02 eV (1.2%), where the percentages are of those energies' mean size.", "method": "Plane-wave PAW DFT in our DFT code. rev-vdW-DF2 made the structures and vibrations, from starts that learned potentials proposed, and r²SCAN+rVV10, optB88-vdW and RPBE are single points on those structures. optB88-vdW is close kin to rev-vdW-DF2, so their agreement shows little. RPBE has no dispersion, so it binds large fragments too weakly, to the slab and to each other. A star marks what is adsorbed. Energies are electronic, with no zero-point energy unless they say so. PET-MAD ran with D3 dispersion. The slab is Al48Ru36, with its lowest 48 atoms held, in a cell of 1.07 nm² by 25 Å, with a dipole correction. Its k-mesh is 2×2 shifted for structures and 3×3 for energies, which are extrapolated from a Gaussian smearing of 0.2 eV. Each energy had a search for lower electronic states. rev-vdW-DF2's also tested for a magnet, and the other methods have spin only where it found one. In a bond or a structure the slab's atoms are marked (s) and the layer's (l), and z is from the slab's highest atom under the layer alone. Atoms count as bonded within 1.22 times the sum of their covalent radii plus 0.1 Å, and hollows of different stacking aren't told apart. Wavenumbers are with the slab held still, so by the reduced mass the stretch of a bond to one of its atoms is too low, by up to about half where that atom is much the lighter. The layer is held still too, so the stretch of a heavy atom's bond to one of its light atoms can be several times too low. The layer's copies are spectators, and whatever the equation names is added to them. Every structure has that same count, which stay whole on the slab but are arranged anew, and its energy is taken against the layer alone, as its own search arranged it, which needn't be the lowest way. What is added can squeeze the spectators into the rest of a small cell, which can cost more than on a wide face at this coverage. Only a metal atom that is added, bare or in a complex, may bond to spectators, and not if one of its ligands is their like. Any other bond to one counts as another species, and so as another step. Whether such a layer would form, or last at a process's temperature, isn't tested here.", "the_layer_alone_in_rev-vdW-DF2": {"copies_by_their_bonds": {"F to 1 Al (×2); P to 4 Al": 2}}, "known_errors": ["Against 9 binding energies of H, O and small molecules on Ru, Rh and Ir, derived from measurements, the mean absolute error was 0.33 eV (29% of the mean size) in rev-vdW-DF2, 0.49 (43%) in r²SCAN+rVV10, 0.33 (29%) in optB88-vdW and 0.29 (25%) in RPBE. In rev-vdW-DF2, all of them were too strong. RPBE's error is mostly that of NH₃ and two alkanes, which it binds too weakly or not at all. In rev-vdW-DF2, 7 differences between them of over 0.2 eV (0.61 on average) were 25% off, and 100% had the right sign. So rev-vdW-DF2 missed our pass mark (0.2 eV and 25%, with differences under 50% off and 85% right in sign). Trends between faces are barely tested. No measured case had a halogen, a precursor or a large ligand, or was on Mo or a compound.", "In all 26 whole reactions that were checked against tabulated enthalpies (of metal halides, carbonyls and RuO₄), all four methods put the way from the gaseous precursor to the film too far uphill, by a mean 1.6 to 1.9 eV a molecule (47% to 57% of the mean size). Their spread doesn't show this error, and how it's shared among the steps is unknown.", "That check is of clean faces. Among spectators only two values were checked, water's binding among O on Ru and CO's barrier to burning among O on Rh (with 0.44 of a layer, against the measured 0.5), and the mean absolute error was 0.18 eV (20% of the mean size) in rev-vdW-DF2, 0.33 (37%) in r²SCAN+rVV10, 0.18 (21%) in optB88-vdW and 0.27 (30%) in RPBE. These are too few for a pass.", "A lower arrangement may exist. A fragment that is no step's reactant has seldom had such a start.", "Of 161 random states and tops on covered faces, a search twice as long from another seed found one lower by over 0.1 eV for 29 (18%), by 1.12 eV at most, and only a higher one for 25. It found one for 1 of the 2 that had none.", "In 14 random cases with no spin in the narrower cells, VASP's r²SCAN+rVV10 gave the saddles' heights over their two ends within 0.008 eV of this program's on average (1.0% of their mean size), and 0.04 eV at worst."], "search": "The learned potential PET-MAD relaxed 56 starts, and then 32 changes to the lowest. The starts brought the free molecule down onto the layer or into a hole in it, or took its poses from the clean face, so a lower form may lie behind a barrier. Some were set aside, as a spectator broke up (30 starts). Another learned potential relaxed the lowest again. DFT relaxed 5 of the proposed structures.", "reaction": "AlH(CH3)2(g) → AlH(CH3)2*", "its_energy_eV": {"covered": {"rev-vdW-DF2": -2.16, "r²SCAN+rVV10": -2.41, "optB88-vdW": -2.18, "RPBE": -1.31, "range": "1.10 eV, 55% of their mean size (0.25 eV without RPBE)", "signs": "agree"}, "clean": {"rev-vdW-DF2": -1.99, "r²SCAN+rVV10": -2.23, "optB88-vdW": -1.97, "RPBE": -1.28}}, "rise_from_the_clean_face_eV": {"rev-vdW-DF2": -0.17, "r²SCAN+rVV10": -0.17, "optB88-vdW": -0.21, "RPBE": -0.03, "range": "0.18 eV, 124% of their mean size (0.04 eV without RPBE)", "signs": "too near zero to tell"}, "entrance": "PET-MAD pressed the molecule through the layer onto the slab and lifted it off in several ways, and DFT relaxed only the highest point of the lowest one or two, with the height of its centre held and springs that keep its bonds from stretching far, which can raise it. A point whose layer then moved by over 0.8 Å is passed over, so the easiest way in may be lower. It lay 3.8 Å from the slab, and at -0.33 eV against the free molecule in rev-vdW-DF2. So no clear barrier over the gas was seen, but the potential may hide one further in. The layer moved by up to 0.3 Å in that relaxation, so a point further in may lie higher.", "in_rev-vdW-DF2": {"bonded": "Al to 4 Al and 1 Ru; C to 1 Al; H to 1 Al", "bonded_on_the_clean_face": "Al to 4 Al and 1 Ru; C to 1 Al; H to 1 Al", "bonds_to_the_slab_Å": {"Al1–Al(s)": [2.61, 2.62, 3.0, 3.02], "Al1–Ru(s)": [2.65], "C6–Al(s)": [2.21], "H10–Al(s)": [1.74]}, "own_bonds_Å": {"Al1–C2": 1.97, "Al1–C6": 2.13, "Al1–H10": 1.77}, "bader_charge_e": -0.27, "bader_charges_e": {"Al1": 2.09, "C2": -0.73, "C6": -0.92}, "work_function_eV": {"the_layer_alone": 5.1, "with_it": 4.94}, "wavenumbers_cm-1": "69 104 131 144 192 200 211 238 300 433 523 615 620 654 660 681 1183 1212 1220 1345 1386 1388 1394 1400 2898 2929 2943 2992 3000 3007", "to_the_nearest_spectators_Å": ["H5–P(l) 3.22", "Al1–P(l) 4.49"], "structure_Å": "Al1 0.00 0.00 1.61; C2 -0.46 -1.17 3.13; H3 -1.29 -1.87 2.92; H4 -0.76 -0.56 4.00; H5 0.41 -1.77 3.44; C6 -0.63 1.94 2.24; H7 -0.72 3.02 2.01; H8 -1.57 1.67 2.74; H9 0.18 1.93 2.99; H10 1.75 0.26 1.71; Ru(s) -0.20 -0.27 -1.02; Al(s) -0.65 1.98 0.03; Al(s) 2.06 0.19 0.00; Al(s) -2.45 -0.68 0.00; Al(s) 0.29 -2.51 -0.01; P(l) 0.63 -4.53 1.78; P(l) -4.35 -1.10 1.78"}, "doubts": ["Some of these results are doubtful; see the notes after them."], "notes_on_the_results": {"doubts": ["On PET-MAD 6 of 56 starts of AlH(CH3)2* broke up, so it may split where it reaches the slab, as most of those starts put it in a ready hole in the layer. Its state is only the lowest that stayed whole."]}, "run_times": ["a search for a fragment's layers with the learned potential PET-MAD (100 atoms): 693 s on 16 vCPUs (AMD EPYC).", "anneals by molecular dynamics, and relaxations with a learned potential, and not DFT (92 atoms): 126 s on one shared H100.", "relaxations with a learned potential, and not DFT, 2 runs (92 to 102 atoms): 1 s each on one shared H100.", "rev-vdW-DF2 relaxation of a slab in our DFT code, 10 runs (92 to 102 atoms): 42 to 364 s each on 16 vCPUs (AMD EPYC, Intel Xeon).", "rev-vdW-DF2 single point on a slab in our DFT code, with a search for lower electronic states, 6 runs (92 to 102 atoms): 28 to 902 s each on 16 vCPUs (AMD EPYC, Intel Xeon).", "a search for a fragment's poses with the learned potential PET-MAD (94 atoms): 849 s on 16 vCPUs (AMD EPYC).", "a search for a fragment's poses among spectators with the learned potential PET-MAD (102 atoms): 988 s on 16 vCPUs (Intel Xeon).", "r²SCAN+rVV10 single point on a slab in our DFT code, with a search for lower electronic states, 4 runs (92 to 102 atoms): 142 to 206 s each on 16 vCPUs (AMD EPYC, Intel Xeon).", "optB88-vdW single point on a slab in our DFT code, with a search for lower electronic states, 4 runs (92 to 102 atoms): 58 to 75 s each on 16 vCPUs (AMD EPYC, Intel Xeon).", "RPBE single point on a slab in our DFT code, with a search for lower electronic states, 4 runs (92 to 102 atoms): 35 to 41 s each on 16 vCPUs (AMD EPYC).", "rev-vdW-DF2 force constants of an adsorbate by finite differences in our DFT code, 2 runs (102 atoms): 348 to 391 s each on 16 vCPUs (AMD EPYC).", "rev-vdW-DF2 relaxation with a molecule's height held in our DFT code, with the learned potential PET-MAD choosing the steps, 2 runs (102 atoms): 119 to 982 s each on 16 vCPUs (AMD EPYC, Intel Xeon)."]}